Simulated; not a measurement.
{"formula": "Sn2PTe", "space_group": "R-3m", "property": "relaxed structure and formation energy", "method": {"name": "r²SCAN+rVV10", "program": "dft"}, "notes": ["A learned potential took the relaxation's first steps, and DFT finished it. No distortion of lower symmetry was looked for, except any that an order of spins or orbitals brings, so the crystal may be unstable against one.", "The values with spin–orbit coupling rest on a further run, with no atom moved. All the others leave it out.", "The hull is built from a list of measured and predicted phases of these elements, in the same method. Most of those were relaxed by a learned potential and then loosely by DFT, which in a few left the potential's cell as it was.", "The states at the Fermi level are averaged over about 0.1 eV.", "Our list of phases has no other structure of this formula, so none was compared."], "structure": {"cell": {"a": 4.129, "c": 20.992}, "sites": [["Sn", "6c", 0, 0, 0.262], ["P", "3a", 0, 0, 0], ["Te", "3b", 0, 0, 0.5]], "relaxed_in": "r²SCAN+rVV10", "before_relaxation": {"source": "a calculated one from the Open Quantum Materials Database", "space_group": "R-3m", "cell": {"a": 4.179, "c": 21.259}, "sites": [["Sn", "6c", 0, 0, 0.2623], ["P", "3a", 0, 0, 0], ["Te", "3b", 0, 0, 0.5]]}}, "values": {"formation_energy_eV_per_atom": -0.11, "energy_above_hull_meV_per_atom": 64, "cohesive_energy_eV_per_atom": 3.36, "band_gap_eV": 0.0, "states_at_fermi_level_per_eV_per_atom": 0.5, "unenhanced_sommerfeld_coefficient_mJ_per_K2_per_mol_of_atoms": 1.18, "density_g_per_cm3": 6.37, "volume_Å3_per_atom": 25.83, "magnetic_order": "none", "formation_energy_with_spin_orbit_eV_per_atom": -0.101, "band_gap_with_spin_orbit_eV": 0.0, "states_at_fermi_level_with_spin_orbit_per_eV_per_atom": 0.51, "dimensions_of_bonding": 3, "is_polar": false, "nearest_neighbours_Å": {"Sn–P": 2.82, "Sn–Te": 3.11}, "neighbours": {"Sn": "3 P at 2.82 Å and 3 Te at 3.11 Å [SnP₃Te₃ octahedron, angles 83 to 94°]", "P": "6 Sn at 2.82 Å", "Te": "6 Sn at 3.11 Å"}, "shortest_distances_of_other_pairs_Å": {"Sn–Sn": 3.83}, "lowest_mixture_of_other_formulas": [{"formula": "SnP", "space_group": "P-3", "share_of_atoms": 0.5, "formation_energy_eV_per_atom": -0.064, "structure_is_from": "our own calculations"}, {"formula": "SnTe", "space_group": "Fm-3m", "share_of_atoms": 0.5, "formation_energy_eV_per_atom": -0.283, "structure_is_from": "the Materials Project"}], "energy_above_that_mixture_meV_per_atom": 64}, "notes_on_the_results": {"notes": ["Through its 3 P and 3 Te, Sn shares edges with 12 Sn, and corners with 6 Sn (Sn–P/Te–Sn 180°).", "The formation energy is relative to grey Sn, black P (measured enthalpies usually start from red P or else from white P, which lies higher) and trigonal Te.", "No lower state came from starting with parallel or opposed spins."], "on_the_method": {"known_error": "On compounds with a large volume per atom in our tests, it missed measured formation enthalpies by 0.06 eV per atom and volumes by 1.7% on average. Its competing phases and elements may have used any of our builds. Put on one zero, their energies agreed within 0.13 meV per atom in nine of ten, but about one magnetic run in fifty ended in another state."}}, "run_times": {"relaxation_and_ground_state": ["The learned potential PET-MAD, first guess at the structure, which DFT may not use (4 atoms): 10 s on 4 vCPUs (AMD EPYC).", "r²SCAN+rVV10 single point, 5 runs: from 6 s (4 atoms, 392 k-points, light settings) to 9 s (4 atoms, 392 k-points, spin-polarised, light settings) on 4 vCPUs, summing to 38 s.", "r²SCAN+rVV10 single point, 2 runs (8 atoms, 196 k-points, spin-polarised, light settings): 7 s each on 16 vCPUs (AMD EPYC).", "r²SCAN+rVV10 relaxation (4 atoms, 392 k-points, 5 steps): 11 s on 4 vCPUs (AMD EPYC).", "r²SCAN+rVV10 relaxation (4 atoms, 2,048 k-points, 5 steps): 10 s on 16 vCPUs (Intel Xeon).", "r²SCAN+rVV10 single point with band energies (4 atoms, 500 k-points, bands at 213 k-points): 11 s on 4 vCPUs (AMD EPYC).", "r²SCAN+rVV10 single point with density of states (4 atoms, 1,372 k-points): 15 s on 4 vCPUs (AMD EPYC).", "r²SCAN+rVV10+SOC single point with density of states (4 atoms, 1,372 k-points): 11 s on 16 vCPUs (AMD EPYC).", "Together these used 15 vCPU-minutes."]}}